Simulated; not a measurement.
{"formula": "ZnIn2Sn", "space_group": "P4/mmm", "property": "orbital make-up of the electronic states", "method": {"name": "r²SCAN, with Löwdin's projections of the states", "program": "our DFT code", "known_error": "In our tests on 61 crystals, our DFT code and VASP agreed within 0.05 eV on a centre and 1 point on a share nine times in ten, but another choice of orbitals often changes a share by 10 to 60% of itself, and typically moves a centre by 0.1 eV, or by 0.3 for an early metal's d and 0.7 for a metal's p."}, "notes": ["Our DFT code projects the states on free atoms' orbitals, made orthogonal by Löwdin's method, and our own script averages over energy, so counts and shares are approximate.", "A shell's centre is the mean energy of the middle 80% of its filled states, over all its element's atoms, and its marks are the means around their 10% and 90% points. Its count includes its share of the bonds, so a formally empty shell has one too.", "In our tests against measurement (in arXiv:1505.05245 and arXiv:2007.11150), r²SCAN put the d states of Zn and Cd 1.6 to 3.2 eV too high.", "Energies are from the Fermi level, and states are counted down to −17 eV. A shell may have gaps between its marks, so its centre is a mean and needn't be a level. Weight in a distant band can pull a mark far out, and the centre too.", "Densities of states are of both spins, and are converged to about 5%, except beside narrow peaks and in dips. Those at the Fermi level are averaged over about 0.1 eV, so beside a steep edge they take in its tail.", "The rest of the states lies in shells that aren't named, such as most elements' outer s, or in no orbital, as between the atoms. Most metals' empty p shells aren't projected on, so their neighbours' counts and shares take in part of that weight.", "These states are calculated without spin–orbit coupling, which would split In 5p and Sn 5p.", "The remaining notes are on the crystal's structure and ground state.", "r²SCAN puts grey tin, the reference for Sn, about 0.1 eV per atom too far below white tin, the metal (against the real difference in Mehl et al., arXiv:2010.07168). So a metal's formation energy can be about 0.1 eV too high for each Sn atom, as our fit to measured intermetallics also finds, with a wide scatter. That changes its energy above the hull only where elemental Sn is a competing phase."], "structure": {"cell": {"a": 4.322, "c": 5.105}, "sites": [["Zn", "1a", 0, 0, 0], ["In", "2e", 0, 0.5, 0.5], ["Sn", "1c", 0.5, 0.5, 0]], "relaxed_in": "r²SCAN", "starting_structure": "a calculated one from the Alexandria database"}, "values": {"filled_shells": {"Zn 3d": {"electrons_per_atom": 10.0, "centre_eV": -7.38, "lower_mark_eV": -7.5, "upper_mark_eV": -7.2}, "In 5s": {"electrons_per_atom": 1.3, "centre_eV": -4.86, "lower_mark_eV": -9.0, "upper_mark_eV": -1.1}, "In 5p": {"electrons_per_atom": 2.0, "centre_eV": -3.95, "lower_mark_eV": -8.6, "upper_mark_eV": -0.7}, "Sn 5s": {"electrons_per_atom": 1.7, "centre_eV": -6.59, "lower_mark_eV": -9.5, "upper_mark_eV": -2.0}, "Sn 5p": {"electrons_per_atom": 2.6, "centre_eV": -3.03, "lower_mark_eV": -7.1, "upper_mark_eV": -0.5}}, "states_at_the_fermi_level_per_eV_per_atom": 0.41, "mean_states_per_eV_per_atom_in_ranges_from_the_fermi_level": {"−1.5 to 0 eV": 0.42, "−0.3 to 0 eV": 0.44, "0 to 0.3 eV": 0.42, "0 to 1.5 eV": 0.43}, "shares_at_the_fermi_level_percent": {"In 5p": 31, "Sn 5p": 30, "In 5s": 16, "Sn 5s": 5, "the rest": 17}, "states_at_the_fermi_level_per_eV_per_atom_of_its_element": {"Zn 3d": 0.007, "In 5s": 0.14, "In 5p": 0.26, "Sn 5s": 0.079, "Sn 5p": 0.49}}, "ground_state": {"method": "r²SCAN", "program": "our DFT code", "energy_above_hull_meV_per_atom": 162, "magnetic_order": "none"}, "notes_on_the_results": {"notes": ["Within 1.5 eV of the Fermi level the density of states, per eV and atom and averaged over about 0.1 eV, is highest (0.49) at +1.35 eV. Within 1.5 eV of the Fermi level it is lowest (0.38) at +0.40 eV."]}, "run_times": {"this_property": ["Our DFT code, r²SCAN single point with density of states (4 atoms, 448 k-points, 2,925-point k-mesh for the density of states): 12 s on 4 vCPUs (AMD EPYC)."]}}